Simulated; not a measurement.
{"formula": "Fe2Am2O3Se2", "space_group": "I4/mmm", "property": "relaxed structure and formation energy", "method": {"name": "r²SCAN", "program": "dft", "known_error": "On compounds of Pa to Cm in our tests, with or without rVV10, it missed over 50 measured formation enthalpies by 0.07 to 0.08 eV per atom and 147 volumes by 2.2% on average."}, "notes": ["DFT took every step of the relaxation. No distortion of lower symmetry was looked for, except any that an order of spins or orbitals brings, so the crystal may be unstable against one.", "The values with spin–orbit coupling rest on a further run, with no atom moved and the spins started along c. All the others leave it out. With Pa to Cm we haven't tested the coupling's effect on the formation energy against measurement, and it can differ much between functionals and between programs.", "The hull is built from a list of measured and predicted phases of these elements, in the same method. Most of those were relaxed by a learned potential and then loosely by DFT, which in a few left the potential's cell as it was.", "In our tests the cohesive energies of 22 transition metals missed by 0.4 eV per atom on average, and a compound carries its elements' errors in proportion.", "In our tests the cohesive energies of Th to Cm missed by up to 1 eV per atom.", "The density takes Am's mass number as 243.", "The states at the Fermi level are averaged over about 0.1 eV.", "A label such as O1 counts that element's sites, in the structure's order.", "Our list of phases has no other structure of this formula, so none was compared.", "Nearly all the compounds of Am from which the hull is built are copies of like elements' compounds, so a missing competing phase is likelier than usual.", "A partly filled 5f shell has several states in r²SCAN, and a calculation can end in one that is up to 0.1 eV per atom above the lowest, with another gap and another ranking of the magnetic orders. In our tests against measurement, r²SCAN bound trivalent americium too weakly, by about 0.8 eV for each Am atom, and tetravalent by 0.4. So it can make americium divalent where it really isn't.", "The moments on americium are the spins alone, without the orbital moment. In trivalent americium, the usual kind, the orbital moment cancels the spin, so americium may really have no moment.", "Americium has no stable isotope, so this crystal is radioactive.", "r²SCAN puts the filled 5f levels of americium too high and the empty ones too low, which can close a gap, and then makes its magnetic order unreliable.", "Without a U, r²SCAN can turn an insulating oxide or halide with moments into a metal.", "r²SCAN can give a metal moments that are too large, or that the real one lacks, and can choose the wrong order.", "r²SCAN puts the magnetic metals Cr, Fe and Co too low in energy beside many of their compounds, so this crystal's energy above the hull may be too high."], "caution": "Some of these results are doubtful; see the notes after them.", "values": {"formation_energy_eV_per_atom": -1.946, "energy_above_hull_meV_per_atom": 61, "cohesive_energy_eV_per_atom": 5.0, "band_gap_eV": 0.0, "states_at_fermi_level_per_eV_per_atom": 0.56, "unenhanced_sommerfeld_coefficient_mJ_per_K2_per_mol_of_atoms": 1.32, "density_g_per_cm3": 8.97, "volume_Å3_per_atom": 16.54, "magnetic_order": "ferrimagnetic", "kind_of_order_is_decided_in_this_method": true, "net_moment_μB_per_formula_unit": 4.0, "formation_energy_with_spin_orbit_eV_per_atom": -1.985, "band_gap_with_spin_orbit_eV": 0.0, "states_at_fermi_level_with_spin_orbit_per_eV_per_atom": 0.82, "dimensions_of_bonding": 3, "is_polar": false, "nearest_neighbours_Å": {"Fe–O": 1.99, "Am–O": 2.33, "Fe–Se": 2.7}, "neighbours": {"Fe": "2 O at 1.99 Å (180° apart), 4 Se at 2.70 Å and 4 Fe at 2.82 Å [FeO₂Se₄ octahedron, angles 85 to 95°]", "Am": "4 O at 2.33 Å and 4 Se at 3.27 Å [AmO₄Se₄ square antiprism]", "O1": "4 Fe at 1.99 Å", "O2": "4 Am at 2.33 Å", "Se": "4 Fe at 2.70 Å and 4 Am at 3.27 Å"}, "shortest_distances_of_other_pairs_Å": {"Am–Am": 3.7}, "lowest_mixture_of_other_formulas": [{"formula": "Am2O2Se", "space_group": "P-3m1", "share_of_atoms": 0.463, "formation_energy_eV_per_atom": -2.859, "structure_is_by_analogy": true}, {"formula": "FeSe", "space_group": "P4/nmm", "share_of_atoms": 0.259, "formation_energy_eV_per_atom": -0.411, "structure_is_from": "the Materials Project"}, {"formula": "Fe5Am3O12", "space_group": "Ia-3d", "share_of_atoms": 0.247, "formation_energy_eV_per_atom": -2.338, "structure_is_by_analogy": true}, {"formula": "Fe", "share_of_atoms": 0.031}], "energy_above_that_mixture_meV_per_atom": 61}, "structure": {"cell": {"a": 3.982, "c": 18.776}, "sites": [["Fe", "4c", 0, 0.5, 0], ["Am", "4e", 0, 0, 0.186], ["O", "2a", 0, 0, 0], ["O", "4d", 0, 0.5, 0.25], ["Se", "4e", 0, 0, 0.4026]], "relaxed_in": "r²SCAN", "before_relaxation": {"source": "a guess, made by putting other elements into another crystal's structure, with its cell estimated from like compounds, by learned potentials and a fit to DFT's volumes", "space_group": "I4/mmm", "cell": {"a": 3.985, "c": 18.605}, "sites": [["Fe", "4c", 0, 0.5, 0], ["Am", "4e", 0, 0, 0.1897], ["O", "2a", 0, 0, 0], ["O", "4d", 0, 0.5, 0.25], ["Se", "4e", 0, 0, 0.3994]]}}, "notes_on_the_results": {"notes": ["Through its 2 O and 4 Se, Fe shares faces with 4 Fe, edges with 2 Fe and 4 Am, and corners with 2 Fe (Fe–O–Fe 180°) and 8 Am. Through its 4 O and 4 Se, Am shares faces with 4 Am, edges with 4 Fe and 4 Am, and corners with 8 Fe and 4 Am.", "The formation energy is relative to ferromagnetic bcc Fe, distorted double hcp Am (antiferromagnetic in r²SCAN, unlike the real metal), O₂ molecules and trigonal Se.", "The relaxed crystal is itself among the listed phases, one built by analogy with a form of Sm₂Fe₂O₃Se₂.", "Spin–orbit coupling's change in the states at the Fermi level is so large that it may come from a sharp peak in the density of states, and is then unreliable."]}, "run_times": {"relaxation_and_ground_state": ["r²SCAN single point, 7 runs (9 atoms, spin-polarised): from 21 s (64 k-points) to 2.1 min (675 k-points) on 4 vCPUs, summing to 7.6 min.", "r²SCAN single point, 10 runs (spin-polarised): from 31 s (18 atoms, 196 k-points, light settings) to 2.6 min (18 atoms, 288 k-points, light settings) on 16 vCPUs (Intel Xeon), summing to 12 min.", "r²SCAN relaxation, 2 runs (9 atoms, 256 k-points, spin-polarised, 7 steps): 86 s to 1.7 min each on 16 vCPUs (Intel Xeon).", "r²SCAN single point with band energies, 2 runs (9 atoms, 675 k-points, spin-polarised): 31 s (bands at 35 k-points) and 51 s (bands at 157 k-points) on 16 vCPUs (Intel Xeon).", "r²SCAN single point with density of states (9 atoms, 144 k-points, 1,152-point k-mesh for the density of states, spin-polarised): 13 s on 16 vCPUs (AMD EPYC).", "r²SCAN+SOC single point with density of states (9 atoms, 144 k-points, 1,152-point k-mesh for the density of states): 3.5 min on 16 vCPUs (Intel Xeon).", "Together these used 5.8 vCPU-hours."]}}